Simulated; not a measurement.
{"material": "amorphous Zn₆₃In₃₇ oxide", "nominal_atomic_percent": {"In": 16.93, "O": 54.23, "Zn": 28.83}, "how_its_cells_were_made": "The learned potential PET-MAD-S 1.6 cooled 6 melts of about 99 atoms (starting temperature 2900 to 3300 K) at 65 to 73 K/ps, with its pressure corrected to DFT's, to 45% of their starting temperature, and then to 300 K in a few ps. VASP, in r²SCAN+rVV10 without spin, then relaxed each glass's atoms and volume at 0 K. Springs kept the hot anions from pairing. So fast a quench leaves more disorder than a real glass has, and the composition may really crystallise or unmix.", "cells": 6, "density": {"method": "The volume that VASP's r²SCAN+rVV10 gave after the learned potential's quench.", "known_error": "It was 4% from the measured density (root mean square) in 45 oxide glasses and dense films.", "g_per_cm3": 6.09}, "thermal_conductivity": {"method": "Calculated by the harmonic theory of Allen and Feldman, in r²SCAN+rVV10 without spin, by our plane-wave PAW DFT code. That relaxed each cell's atoms again at its volume, to 0.003 eV/Å, and found its force constants by perturbation theory, at 500 eV and Γ. They were interpolated to 4×4×4 wavevectors, with the long-ranged forces of the Born charges. A mode's diffusivity sums its couplings to the others by the heat flux, and we gave that sum's delta function a Gaussian's standard deviation of 0.9 to 0.98 meV, which is four spacings of the lower half of the modes. The modes have Bose–Einstein statistics, and the structure is frozen at every temperature. Anharmonicity, the long free paths of sound waves, any electrons' heat and a film's interfaces are left out.", "known_error": "It usually reads low, and it failed its check on films. For about 55 bulk oxide glasses at room temperature, it gave a median 0.8 of the measured value, and 0.65 to 1.1 for eight in ten. About a quarter of those were measured as diffusivities, which we multiplied by our own heat capacities. For 19 oxide and nitride films the median was 0.8 too, but that range was 0.5 to 1.6, and it predicted the changes between one laboratory's films no better than assuming none. In–Zn and In–Ga–Zn oxides read 0.45 to 0.75, and no oxide of Hf or Zr could be checked. Other temperatures are nearly unchecked, and the cold values can be much lower still, as Si₃N₄'s was at 100 K.", "numerical_tests": "In tests on three to fourteen oxide cells each, other k-points, a higher cutoff or HSE06 moved the value at 300 K by under 2%. Twice the atoms moved Al₂O₃'s by 2%, and SiO₂'s by −1 ± 8%. VASP's force constants, with our own sum, agreed within 3% in two cells.", "at_300_k_w_per_m_k": 0.747, "its_standard_error_over_the_cells": 0.02, "by_cell_at_300_k_w_per_m_k": {"1": 0.703, "2": 0.77, "3": 0.71, "4": 0.707, "5": 0.779, "6": 0.815}, "thermal_diffusivity_at_300_k_mm2_per_s": 0.286, "by_temperature_w_per_m_k": {"100 K": 0.451, "150 K": 0.574, "200 K": 0.656, "250 K": 0.71, "300 K": 0.747, "400 K": 0.791, "500 K": 0.815, "600 K": 0.828}}, "minimum_thermal_conductivity": {"method": "Cahill and Pohl's formula, for comparison, with the speeds of sound from Voigt's averages of VASP's r²SCAN+rVV10 elastic constants. For those a learned potential proposed how the ions follow a strain.", "known_error": "For about 75 oxides and nitrides, the value at 300 K was a median 1.0 times the measured one, and 0.7 to 1.6 for eight in ten. Such cells' Young's moduli average about a fifth under the measured ones, so the speeds are probably a tenth low.", "longitudinal_and_transverse_speeds_km_per_s": [5.06, 2.44], "at_300_k_w_per_m_k": 0.9, "at_high_temperature_w_per_m_k": 1.0}, "thermodynamics": {"method": "Our harmonic sums over the same r²SCAN+rVV10 modes of our DFT code, at constant volume.", "known_error": "They weren't checked against measurements. They leave out anharmonicity, expansion, the glass transition and the configurational entropy.", "heat_capacity_j_per_g_k": {"100 K": 0.205, "150 K": 0.289, "200 K": 0.352, "250 K": 0.397, "300 K": 0.428, "400 K": 0.467, "500 K": 0.488, "600 K": 0.5}, "vibrational_entropy_at_300_k_j_per_k_and_mole_of_atoms": 23.5, "zero_point_energy_mev_per_atom": 57.8}, "vibrations": {"method": "Our sums over the same harmonic r²SCAN+rVV10 modes and Allen–Feldman diffusivities of our DFT code, with the cells pooled. A participation ratio is 1 where all atoms share a mode's energy equally.", "known_error": "They weren't checked against measurements. In four cells of various glasses, VASP's wavenumbers agreed within about 5 cm⁻¹ (root mean square). So small a cell describes the lowest band poorly, and overstates a localised mode's participation ratio.", "columns": ["per cent of the modes", "their mean diffusivity in mm²/s", "per cent of the conductivity at 300 K", "their mean participation ratio at Γ", "per cent of the infrared intensity at Γ, by the Born charges of every cell"], "by_wavenumber_per_cm": {"0 to 50": [2.1, 0.758, 6.9, 0.18, 0.3], "50 to 100": [11.5, 0.413, 20.3, 0.31, 1.3], "100 to 150": [14.3, 0.374, 22.5, 0.34, 2.1], "150 to 200": [9.7, 0.351, 14.0, 0.37, 3.5], "200 to 250": [8.3, 0.249, 8.1, 0.36, 4.2], "250 to 300": [6.4, 0.14, 3.4, 0.28, 9.1], "300 to 350": [6.2, 0.165, 3.6, 0.22, 14.5], "350 to 400": [6.3, 0.199, 4.1, 0.23, 18.8], "400 to 450": [6.9, 0.22, 4.7, 0.24, 17.2], "450 to 500": [7.1, 0.226, 4.6, 0.26, 12.4], "500 to 550": [6.9, 0.209, 3.8, 0.23, 7.2], "550 to 600": [6.4, 0.168, 2.6, 0.19, 4.2], "600 to 650": [5.0, 0.104, 1.1, 0.12, 3.4], "650 to 700": [2.6, 0.047, 0.2, 0.05, 1.7], "700 to 750": [0.3, 0.019, 0.0, 0.02, 0.3]}}, "dielectric_response": {"method": "Perturbation theory in r²SCAN+rVV10 by our DFT code, on a shifted 2×2×2 mesh, with the ions' part from the harmonic modes at Γ. One soft mode can dominate that part in a cell, so these are medians over every cell.", "known_error": "These weren't themselves checked against measurements. In 356 oxide cells both constants were a median 2% above those of a method in VASP, whose static constant erred by about 25% against measured oxides. That one was 1.6 to 1.8 times too high for five of nine films with much La or Zr, and only 0.4 to 0.6 of the four highest measured constants, those of Nb₂O₅, SrTa₂O₆, LaLuO₃ and a bismuth borate.", "electronic_dielectric_constant": 4.51, "static_dielectric_constant": 14.0, "mean_born_charges_e": {"In": 3.15, "O": -2.1, "Zn": 2.1}}, "run_times": ["r²SCAN+rVV10 relaxation, perturbation theory with a field and Allen–Feldman sums in our DFT code, 6 runs (96 to 103 atoms): 468 to 865 s each on 16 vCPUs (AMD EPYC)."]}